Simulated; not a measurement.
{"formula": "Y2C", "space_group": "P-3m1", "property": "optical response and colour of a metal", "method": {"name": "r²SCAN+rVV10", "program": "dft", "known_error": "In our tests on 21 metals, its reflectance near 633 nm missed the measured one by 4 percentage points in the median, but by 19 to 28 in copper, TiN and AuAl₂, and in an earlier test by 38 in VN."}, "notes": ["The spectrum is that of independent particles, without local fields or spin–orbit coupling. The free electrons' damping isn't calculated, but taken as 0.1 eV. The transitions between bands are smeared by 0.1 eV, and their lifetimes, which would smooth peaks and dips, are left out.", "A reflectance is a flat surface's at normal incidence, and the colour is that of its mirror reflection in daylight. They and ε are means over polarisations. The film is free-standing and has that mean ε, and the sunlight is AM1.5G. The sphere is far smaller than the wavelength, and a value for a range is a mean over photon energy. The dip is the lowest clear local minimum from 390 to 750 nm, and its place is only rough.", "These are the figures of the magnetic order that is given, and can change much with that order. The plasma energy and colour can be far off if the moments are false. Local fields would change ε most for light polarised perpendicular to its layers.", "The lowest plasmon is taken as the first energy at which ε₁ rises through zero with an ε₂ under 2, or under 5 if that zero is sharp. The strongest peak of energy loss can lie far higher. Over 8 eV ε₁ often grazes zero, so the plasmon can be many eV wide, and another zero could have counted. Its energy hasn't been tested against measurement."], "caution": "The crystal's structure or ground state is in some doubt; see the notes after the results.", "values": {"unscreened_plasma_energy_of_free_electrons_eV": 1.54, "least_unscreened_plasma_energy_over_polarisations_eV": 1.26, "polarisation_of_plasmon_and_onset": "across c", "lowest_plasmon_eV": 12.13, "interband_onset_eV": null, "reflectance_percent": {"450 nm": 30, "550 nm": 33, "633 nm": 30, "650 nm": 31}, "permittivity_at_633_nm": {"ε1": 3.8, "ε2": 6.6}, "dip_in_reflectance": {"wavelength_nm": 400, "reflectance_percent": 27}, "interband_ε2": {"0.5 eV": 27, "0.75 eV": 19, "1 eV": 11, "1.25 eV": 11, "1.5 eV": 11, "2 eV": 6.5, "3 eV": 6.3, "5 eV": 5.0}, "colour_CIELAB": {"L*": 63, "a*": -4, "b*": 2, "C*": 4}, "sunlight_absorbed_by_an_opaque_piece_percent": 63, "daylight_through_a_10_nm_film_percent": 48, "width_of_hyperbolic_range_eV": 0.0, "absorption_of_a_small_sphere_in_water_um2_per_um3": {"400 to 700 nm": 19, "700 to 1350 nm": 9.6}, "mean_interband_ε2_from_800_to_2500_nm": 14}, "structure": {"cell": {"a": 3.615, "c": 6.159}, "sites": [["Y", "2d", "1/3", "2/3", 0.2186], ["C", "1a", 0, 0, 0]], "relaxed_in": "r²SCAN+rVV10", "starting_structure": "a calculated one from the Alexandria database"}, "ground_state": {"method": "r²SCAN+rVV10", "program": "dft", "energy_above_hull_meV_per_atom": 22, "magnetic_order": "antiferromagnetic"}, "notes_on_the_results": {"notes": ["The free electrons' plasma energy is 1.54 eV (1.7 across c and 1.3 along c). The plasmon is given for light polarised across c, where the crystal conducts best. That polarisation's ε₁ first rises through zero at 0.65 eV, but with an ε₂ of 20 that is too damped to count as a plasmon. The lowest zero that is sharp, or has little loss, is the plasmon at 12.13 eV.", "Up to 8 eV, the mean ε₂ of the transitions between bands has local peaks of 8.7 at 2.3 eV and 7.1 at 6.3 eV. For light polarised across c, the ε₂ of the transitions between bands is already over 1 at 0.3 eV, the lowest energy that is looked at, so no onset is given. A clear window, in which it stays under 1 just above the plasmon, is looked for only where the plasmon lies under 5 eV.", "At 633 nm, depending on the polarisation, it reflects 32% across c and 28% along c, a contrast of 4 points.", "Between 0.5 and 5 eV, a small sphere of it in water absorbs with its most prominent peak at 4.32 eV, where its cross-section for each volume is 48 μm² per μm³ and ε is 0.58 + 5.6i for the polarisation that absorbs most. The sphere's plasmon needs ε₁ near −3.5 and a small ε₂.", "From 6.40 eV to 7.42 eV, ε₁ is negative for one polarisation and positive for another, and that is the widest of several such stretches. But to count as hyperbolic it has to be larger in size than ε₂ in both, and no such range is 0.05 eV wide. Within that stretch it comes nearest at 7.02 eV, where ε is 1.5 + 6.1i across c and −1.5 + 6.5i along c.", "The remaining notes are on the crystal's structure and ground state.", "The crystal lies 22 meV per atom above another structure of this formula, a measured one (COD 1531888) in space group R-3m.", "Only some starts reach its moments, and DFT often gives such a metal moments that the real one lacks, so this one's may not be real."]}, "run_times": {"this_property": ["r²SCAN+rVV10 single point with independent-particle optics (6 atoms, 1,800 k-points, 60 empty bands, spin-polarised): 3.5 min on 16 vCPUs (AMD EPYC)."]}}